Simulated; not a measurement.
{"formula": "Nb4Pt5Ge5", "space_group": "I-4", "property": "electric field gradients and quadrupole couplings", "method": {"name": "r²SCAN", "program": "dft", "known_error": "In our tests on 74 crystals, 83 quadrupole couplings of various elements lay typically 10% from the measured ones, and within 25% four times in five, though small ones can be far off."}, "notes": ["The gradients are for atoms at rest. Vzz is the tensor's principal value of largest size. A coupling is the size of eQVzz/h, for the isotope's tabulated quadrupole moment Q (Stone, IAEA, INDC(NDS)-0833, 2021). A site's number counts its element's sites in the structure's order.", "Spin–orbit coupling is left out, which can move the gradients at and beside Pt. In our tests it moved some heavy elements' by next to nothing, and Bi's in Bi₂Se₃ by over half.", "The remaining notes are on the crystal's structure and ground state.", "In an intermetallic compound, boride, carbide or silicide of a transition metal, the gap in r²SCAN can be too wide as well as too narrow."], "caution": "Some of these results are doubtful; see the notes after them.", "values": {"sites": {"Nb": {"Vzz_1e21_V_per_m2": 1.29, "asymmetry": 0.38, "Vzz_axis": "at 63° to its shortest bond (to Pt)", "isotope": "93Nb", "quadrupole_coupling_size_MHz": 9.95, "highest_NQR_line_MHz": 1.64}, "Pt1": {"Vzz_1e21_V_per_m2": null}, "Pt2": {"Vzz_1e21_V_per_m2": null}, "Ge1": {"Vzz_1e21_V_per_m2": 5.25, "asymmetry": 0.0, "isotope": "73Ge", "quadrupole_coupling_size_MHz": 24.9, "highest_NQR_line_MHz": 4.15}, "Ge2": {"Vzz_1e21_V_per_m2": -6.87, "asymmetry": 0.21, "isotope": "73Ge", "quadrupole_coupling_size_MHz": 32.5, "highest_NQR_line_MHz": 5.4}}}, "structure": {"cell": {"a": 9.469, "c": 6.031}, "sites": [["Nb", "8g", 0.0994, 0.2004, 0.2502], ["Pt", "2a", 0, 0, 0], ["Pt", "8g", 0.1053, 0.7104, 0.4859], ["Ge", "2c", 0, 0.5, 0.25], ["Ge", "8g", 0.0917, 0.2156, 0.7537]], "relaxed_in": "r²SCAN", "starting_structure": "a calculated one from the Open Quantum Materials Database"}, "ground_state": {"method": "r²SCAN", "program": "dft", "energy_above_hull_meV_per_atom": 2, "magnetic_order": "none"}, "notes_on_the_results": {"notes": ["In 10²¹ V/m², Vzz comes out as −2.94 (asymmetry 0.00) at Pt1 and −2.24 (asymmetry 0.55) at Pt2. That isn't given as a value, since it's what is left of large parts that cancel, on which our codes have disagreed.", "By Löwdin's projections, Nb's d orbitals hold 4.15 electrons, and dxy + dx²−y² − (dxz + dyz)/2 − dz² is +0.06, with z along the axis of Vzz. These counts move charge from anions to cations, so they compare only between sites with like neighbours, and to about 0.03 electron. A positive imbalance makes Vzz more positive, but uneven p orbitals, which aren't counted, often outweigh it."]}, "run_times": {"this_property": ["r²SCAN single point with electric field gradients (14 atoms, 160 k-points): 49 s on 4 vCPUs (Intel Xeon).", "r²SCAN single point (14 atoms, 160 k-points): 67 s on 4 vCPUs (Intel Xeon).", "Together these used 7.7 vCPU-minutes."]}}